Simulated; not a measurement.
{"formula": "Y3Rh2Sn3", "space_group": "P-62m", "property": "Bader charges", "method": {"name": "r²SCAN, with Bader's analysis of the density", "program": "our DFT code", "known_error": "In our tests on over 100 crystals, our DFT code's and VASP's mean charges of an element differed by 0.01 e in the median, and by about 0.3 e at most, in perchlorates, where our DFT code's match a calculation with all the electrons."}, "notes": ["A Bader charge is not an oxidation state: in a salt it's usually smaller, and in an alloy it also counts how the atoms share the space.", "Our own script averages the atoms' charges, and gives any maximum of the density on a bond between two like atoms of a non-metal or metalloid to those atoms.", "Electrons between the atoms, as in an electride, count as an atom's unless the density has a maximum there.", "The values leave out spin–orbit coupling."], "caution": "The crystal's structure or ground state is in some doubt; see the notes after the results.", "structure": {"cell": {"a": 7.556, "c": 3.696}, "sites": [["Y", "3f", 0.4069, 0, 0], ["Rh", "2d", "1/3", "2/3", 0.5], ["Sn", "3g", 0.7465, 0, 0.5]], "relaxed_in": "r²SCAN", "starting_structure": "a calculated one from the Alexandria database"}, "values": {"mean_charges_e": {"Y": 1.64, "Rh": -1.49, "Sn": -0.64}, "mean_basin_volumes_Å3": {"Y": 15.3, "Rh": 24.5, "Sn": 29.2}}, "ground_state": {"method": "r²SCAN", "program": "our DFT code", "energy_above_hull_meV_per_atom": 85, "magnetic_order": "none"}, "notes_on_the_results": {"notes": ["The remaining notes are on the crystal's structure and ground state.", "Another structure of this formula, one built by analogy with a form of Y₃Rh₂Si₃, in space group Cmcm, lies 80 meV per atom below the crystal."]}, "run_times": {"this_property": ["Our DFT code, r²SCAN single point with Bader charges (8 atoms, 637 k-points): 52 s on 4 vCPUs (Intel Xeon)."]}}